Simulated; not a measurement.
{"formula": "C6H7Br2NO", "space_group": "P2_1/c", "property": "effective masses", "method": {"name": "r²SCAN+rVV10 without spin–orbit coupling or phonons, as the bare bands' conductivity masses, averaged over each edge's carriers at 300 K", "program": "The DFT code and BoltzTraP2 26.3.1"}, "notes": ["A carrier's mass is the harmonic mean over directions.", "The distance to the next band is the least at one k-point, among the states within 0.1 eV of the edge.", "A density-of-states mass gives the effective density of states at 300 K, and can lie under the conductivity mass where a band isn't parabolic.", "Values are capped at 50 mₑ. A heavier mass is only rough, and the interpolation's noise can make it far too light.", "Coordinates of k are in the reciprocal axes of the conventional cell.", "The remaining notes are on the crystal's structure and ground state.", "In a crystal of molecules, the gap in r²SCAN+rVV10 was typically 35 to 45% narrower than by G₀W₀ in our tests."], "structure": {"cell": {"a": 14.275, "b": 6.499, "c": 9.327, "beta": 107.98}, "sites": [["C", "4e", 0.071, 0.0857, 0.2746], ["C", "4e", 0.1565, 0.1751, 0.3909], ["C", "4e", 0.2004, 0.6687, 0.0221], ["C", "4e", 0.2334, 0.0072, 0.4438], ["C", "4e", 0.2975, 0.53, 0.8429], ["C", "4e", 0.3396, 0.0732, 0.4911], ["H", "4e", 0.0819, 0.1419, 0.9756], ["H", "4e", 0.1295, 0.7272, 0.9511], ["H", "4e", 0.1844, 0.2022, 0.8341], ["H", "4e", 0.1914, 0.6177, 0.1286], ["H", "4e", 0.253, 0.7052, 0.544], ["H", "4e", 0.284, 0.064, 0.2424], ["H", "4e", 0.3216, 0.6857, 0.8326], ["O", "4e", 0.1303, 0.2506, 0.0146], ["N", "4e", 0.0056, 0.0142, 0.183], ["Br", "4e", 0.3746, 0.1386, 0.9972], ["Br", "4e", 0.4344, 0.5757, 0.1493]], "relaxed_in": "r²SCAN+rVV10", "starting_structure": "a measured one from the Crystallography Open Database"}, "values": {"electron_mass_mₑ": 3.2, "electron_masses_by_direction_mₑ": {"along b": 1.5, "at 3° from c": 4.0, "at 3° from the normal to the bc plane": 26}, "electron_density_of_states_mass_mₑ": 4.9, "effective_density_of_conduction_states_at_300_K_per_cm3": 2.7e+20, "conduction_bottom_at": "near k = (0.5, 0.25, 0)", "distance_to_the_next_conduction_band_eV": 0.03, "hole_mass_mₑ": 5.6, "hole_masses_by_direction_mₑ": {"along c": 3.1, "along b": 4.7, "normal to the bc plane": "over 50"}, "hole_density_of_states_mass_mₑ": 4.7, "effective_density_of_valence_states_at_300_K_per_cm3": 2.6e+20, "valence_top_at": "zone-boundary point k = (0.5, 0, 0)", "distance_to_the_next_valence_band_eV": 0.09}, "ground_state": {"method": "r²SCAN+rVV10", "program": "dft", "energy_above_hull_meV_per_atom": 399, "magnetic_order": "none"}, "notes_on_the_results": {"notes": ["Holes, whose edge lies at the zone-boundary point k = (0.5, 0, 0): 3.13 mₑ along c, 4.71 along b and 170 normal to the bc plane, with a harmonic mean of 5.58. Their density-of-states mass, with all bands and valleys, is 4.74 mₑ. At the edge's own wavevector, the next band lies 0.22 eV lower. Among the states within 0.1 eV of the edge, that vertical distance falls to about 0.09 eV."], "on_the_method": {"known_error": "We have no test on crystals of molecules or on bands as narrow as its electrons' and holes', whose masses depend strongly on the functional, and whose real carriers often hop as small polarons."}}, "run_times": {"this_property": ["r²SCAN+rVV10 single point with band energies, 7 runs (68 atoms, 12 k-points): from 11 s (bands at 1 k-point) to 2.6 min (bands at 320 k-points) on 16 vCPUs, summing to 7.4 min.", "BoltzTraP2, band interpolation and Boltzmann transport (68 atoms, 9 bands, 533 irreducible k-points): 11 s on 4 vCPUs (Intel Xeon).", "Together these used 2.0 vCPU-hours."]}}